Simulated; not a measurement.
{"material": "Ru on GaSb(110)", "family": "semiconductors under one contact", "design": {"semiconductor": "GaSb", "face": "(110)", "contact": "Ru"}, "name": "Ru on GaSb(110)", "semiconductor": "GaSb", "semiconductor_face": "(110)", "contact": "Ru", "contact_structure": "hcp", "contact_space_group": "P6_3/mmc", "spin": "none, so any magnetic order is left out", "terminating_element": null, "segregated_element": null, "method": "Periodic cells of alternating semiconductor and contact, each with two interfaces and its own orientation of the contact, which takes the strain. The learned potential PET-MAD chose each cell's endings and arrangement. Our DFT code then relaxed all but the semiconductor's middle in r²SCAN (PAW, 480 eV). A barrier joins r²SCAN's Fermi level to the bulk's HSE06 band edges through the electrostatic potential in that middle, with spin–orbit coupling in the valence edge. It and the interface energy are means of the cell's two interfaces. The interface energy is against the bulk semiconductor and the strained contact, whose strain energy is the learned potential's, at the chemical potentials given, which are in the middle of any range that is left free, and against the pure element for any added atoms. That with no reservoir has each cell at the potentials that favour it least, of those that the two crystals allow. A relaxation has settled once its forces are under 0.12 eV/Å and the next step promises under 0.03 eV, or once they are under 0.35 eV/Å and two steps have gained under 0.03 eV.", "check_against_measurements": {"summary": "The calculated electron barriers were compared with 84 published values, for cleanly laid metals and a few silicides on 16 semiconductors, and their difference between two semiconductors under one contact was 0.42 eV off (root mean square), or 0.38 eV without two partly finished cases. Diamond, SiC, GaN and ZnO were then set aside, as their barriers had been 0.6 to 1.2 eV off in separate checks of changing the contact, and on the other eleven it was 0.30 eV off, against 0.58 eV for predicting none, with barriers that were 0.16 eV too low on average, and nearly 0.4 eV on ZnS, ZnTe and CdTe. The difference between two contacts on one III–V crystal was worse than predicting none, and so was that between two nitrides or other such compounds on Si or Ge. On Ge, counting a later comparison, six of the seven contacts that were calculated under 0.35 eV measure 0.49 to 0.60. The ordered alloys, InAs, GaSb, AlSb, AlP, BP, BAs, BeTe, CdSe, the polar faces of CdS, compound contacts on any of these but Si and Ge, hole barriers, interface energies and the effect of changing the face are unchecked.", "properties": {"electron barrier": {"bar": "missed, with an error in a change of 0.42 eV, against a bar of 0.40 and 1.50 for predicting no change, once two partly finished cases are counted", "least_change_taken_as_resolved": "0.45 eV"}}, "failed": {"a barrier's change between two contacts on one III–V crystal": "an error in a change of 0.22 eV, against a bar of 0.40 and 0.17 for predicting no change", "a barrier's change between two nitrides or other such compounds on Si or Ge": "an error in a change of 0.36 eV, against a bar of 0.40 and 0.26 for predicting no change"}}, "notes": ["every interface is clean and at 0 K; the search lets the outer 3 to 4 Å of each crystal mix, which for a reactive metal can take up most or all of the contact, as that may be only 11 Å thick", "the search is short and can miss the lowest arrangement, and the barriers have no image lowering or band bending", "the k-mesh is shifted to leave out the zone's centre, so states at a band's very edge aren't sampled; a negative barrier means that the Fermi level lies in the band, and its size is rough", "VASP supplied the band edges' small steps from the k-mesh to the true extrema, and the spin–orbit shift"], "caution": "Some of these results are doubtful; see the notes after them.", "electron_barrier_eV": 0.27, "hole_barrier_eV": 0.26, "hse06_band_gap_eV": 0.54, "interface_energy_J_per_m2": 1.01, "interface_energy_with_no_reservoir_J_per_m2": 1.1, "values_are": "means over the cells", "cells_without_a_result": 0, "barrier_standard_error_eV": 0.12, "barrier_standard_error_is": "from these cells' scatter", "chemical_potentials_against_the_elements_eV": {"Ga": -0.23, "Sb": -0.23, "Ru": 0.0}, "cells": [{"contact_face": "(0001)", "contact_strains_percent": [5.3, -0.3], "area_angstrom2": 106.4, "formula": "Ga56Ru127Sb52", "electron_barrier_eV": 0.15, "hole_barrier_eV": 0.38, "interface_energy_J_per_m2": 1.0, "k_mesh": [4, 2, 1], "largest_force_eV_per_angstrom": 0.078, "relaxation_settled": true, "thickest_mixed_layer_angstrom": 0.2, "contact_atoms": 127, "contact_atoms_over_3.6_angstrom_from_the_semiconductors": 93, "structure_from_the_learned_potential": {"lattice_angstrom": [[4.336, 6.132, 0.0], [-13.008, 6.132, 0.0], [-3.32, 3.671, 45.378]], "species": ["Ru", "Ru", "Ru", "Ru", "Ru", "Ru", "Ru", "Ru", "Ru", "Ru", "Ru", "Ru", "Ru", "Ru", "Ru", "Ru", "Ru", "Ru", "Ru", "Ru", "Ru", "Ru", "Ru", "Ru", "Ru", "Ru", "Ga", "Ru", "Ru", "Ru", "Ru", "Ru", "Ga", "Ga", "Ga", "Ga", "Sb", "Sb", "Ga", "Sb", "Sb", "Sb", "Ga", "Ga", "Sb", "Sb", "Sb", "Ga", "Ga", "Ga", "Sb", "Sb", "Sb", "Ga", "Sb", "Ga", "Ga", "Sb", "Sb", "Sb", "Sb", "Ga", "Ga", "Ga", "Ga", "Sb", "Sb", "Sb", "Sb", "Ga", "Ga", "Ga", "Ga", "Sb", "Sb", "Sb", "Sb", "Ga", "Ga", "Ga", "Ga", "Sb", "Sb", "Sb", "Sb", "Ga", "Ga", "Ga", "Ga", "Sb", "Sb", "Sb", "Sb", "Ga", "Ga", "Ga", "Ga", "Sb", "Sb", "Sb", "Sb", "Ga", "Ga", "Ga", "Ga", "Ga", "Sb", "Ga", "Ga", "Sb", "Sb", "Sb", "Ga", "Ga", "Sb", "Ga", "Ga", "Sb", "Sb", "Ga", "Sb", "Ga", "Sb", "Sb", "Ga", "Sb", "Ga", "Sb", "Ga", "Sb", "Sb", "Sb", "Sb", "Ga", "Ga", "Ga", "Ga", "Ga", "Ga", "Ru", "Ru", "Ru", "Ru", "Ru", "Ru", "Ru", "Ru", "Ru", "Ru", "Ru", "Ru", "Ru", "Ru", "Ru", "Ru", "Ru", "Ru", "Ru", "Ru", "Ru", "Ru", "Ru", "Ru", "Ru", "Ru", "Ru", "Ru", "Ru", "Ru", "Ru", "Ru", "Ru", "Ru", "Ru", "Ru", "Ru", "Ru", "Ru", "Ru", "Ru", "Ru", "Ru", "Ru", "Ru", "Ru", "Ru", "Ru", "Ru", "Ru", "Ru", "Ru", "Ru", "Ru", "Ru", "Ru", "Ru", "Ru", "Ru", "Ru", "Ru", "Ru", "Ru", "Ru", "Ru", "Ru", "Ru", "Ru", "Ru", "Ru", "Ru", "Ru", "Ru", "Ru", "Ru", "Ru", "Ru", "Ru", "Ru", "Ru", "Ru", "Ru", "Ru", "Ru", "Ru", "Ru", "Ru", "Ru", "Ru", "Ru", "Ru", "Ru", "Ru", "Ru", "Ru", "Ru"], "cartesian_positions_angstrom": [[-8.398, 9.065, -16.359], [-7.566, 11.749, -16.345], [-5.372, 2.572, -16.344], [0.054, 4.098, -16.334], [-1.898, 5.983, -16.339], [-5.641, 9.875, -16.331], [2.728, 4.856, -16.288], [-9.165, 6.396, -16.322], [-3.79, 7.938, -16.32], [-6.453, 7.182, -16.313], [-11.036, 8.317, -16.309], [-2.695, 3.313, -16.292], [-4.56, 5.262, -16.291], [-7.296, 4.471, -16.296], [0.886, 6.764, -16.271], [-0.814, 1.346, -16.264], [-2.21, 7.612, -14.308], [-1.102, 2.949, -14.276], [-6.811, 8.797, -14.297], [-0.328, 5.637, -14.273], [-10.285, 5.308, -14.282], [-3.843, 2.193, -14.257], [-5.733, 4.09, -14.242], [-9.504, 7.922, -14.235], [-12.212, 7.144, -14.228], [-7.626, 6.076, -14.225], [-8.73, 10.547, -14.191], [1.512, 3.65, -14.185], [-4.934, 6.863, -14.188], [-4.097, 9.511, -14.194], [-3.032, 4.847, -14.177], [2.428, 6.365, -13.951], [-8.854, 5.088, -12.258], [-4.694, 5.159, -12.252], [-2.403, 9.039, -12.252], [0.999, 5.127, -12.22], [-1.847, 6.138, -12.171], [-2.356, 2.167, -12.114], [4.153, 6.133, -12.11], [-10.988, 8.145, -12.104], [-6.57, 7.445, -12.105], [-8.622, 10.761, -9.882], [-6.511, 9.092, -9.849], [-2.193, 9.163, -9.8], [0.121, 4.648, -9.709], [-8.721, 4.542, -9.682], [-4.408, 4.618, -9.652], [-2.159, 3.213, -9.657], [-10.782, 9.218, -9.636], [-8.654, 12.225, -7.629], [-2.174, 7.674, -7.616], [-2.121, 1.54, -7.6], [-6.55, 7.671, -7.602], [-8.689, 6.134, -7.561], [-10.832, 7.631, -7.557], [0.022, 6.197, -7.553], [-4.355, 6.196, -7.541], [-8.672, 4.599, -5.42], [-4.336, 4.599, -5.42], [-8.672, 10.731, -5.42], [0.0, 4.599, -5.42], [-6.504, 9.198, -5.42], [-6.504, 3.066, -5.42], [-10.84, 9.198, -5.42], [-2.168, 3.066, -5.42], [-6.504, 7.665, -3.252], [-2.168, 7.665, -3.252], [-10.84, 7.665, -3.252], [-2.168, 1.533, -3.252], [-8.672, 6.132, -3.252], [-4.336, 6.132, -3.252], [0.0, 0.0, -3.252], [0.0, 6.132, -3.252], [-8.672, 4.599, -1.084], [-4.336, 4.599, -1.084], [-8.672, 10.731, -1.084], [0.0, 4.599, -1.084], [-6.504, 9.198, -1.084], [-6.504, 3.066, -1.084], [-10.84, 9.198, -1.084], [-2.168, 3.066, -1.084], [-6.504, 7.665, 1.084], [-2.168, 7.665, 1.084], [-10.84, 7.665, 1.084], [-2.168, 1.533, 1.084], [-8.672, 6.132, 1.084], [-4.336, 6.132, 1.084], [-13.008, 6.132, 1.084], [0.0, 6.132, 1.084], [-8.672, 4.599, 3.252], [-4.336, 4.599, 3.252], [-8.672, 10.731, 3.252], [0.0, 4.599, 3.252], [-6.504, 9.198, 3.252], [-6.504, 3.066, 3.252], [2.168, 3.066, 3.252], [-2.168, 3.066, 3.252], [-6.504, 7.665, 5.42], [-2.168, 7.665, 5.42], [-10.84, 7.665, 5.42], [-2.168, 1.533, 5.42], [-8.672, 6.132, 5.42], [-4.336, 6.132, 5.42], [-13.008, 6.132, 5.42], [0.0, 6.132, 5.42], [-2.187, 9.217, 7.561], [0.024, 4.574, 7.568], [-6.515, 9.205, 7.578], [-2.16, 3.071, 7.579], [-8.689, 4.609, 7.596], [-4.34, 4.588, 7.599], [-8.682, 10.739, 7.615], [-10.824, 9.163, 7.623], [0.023, 6.17, 9.664], [-2.155, 7.616, 9.685], [-8.67, 6.171, 9.744], [-4.344, 6.135, 9.757], [-6.502, 7.657, 9.749], [-2.173, 1.573, 9.771], [4.314, 6.145, 9.794], [-10.855, 7.651, 9.846], [-6.5, 9.298, 11.801], [-8.557, 4.499, 11.82], [0.026, 4.684, 11.836], [-2.096, 9.036, 11.879], [-8.755, 10.695, 11.948], [-2.126, 3.13, 11.944], [-4.396, 4.65, 12.004], [2.062, 2.958, 12.083], [-2.051, 1.591, 14.208], [-9.198, 7.645, 14.312], [-6.113, 8.434, 14.33], [-1.931, 7.82, 14.332], [1.067, 2.523, 14.374], [0.287, 5.378, 14.4], [-8.388, 4.782, 14.441], [-5.508, 5.365, 14.448], [-8.505, 11.504, 14.472], [-2.766, 4.648, 14.495], [-0.264, 1.241, 16.154], [-1.406, 5.896, 16.217], [-7.91, 8.972, 16.272], [-6.806, 4.306, 16.347], [-5.174, 9.723, 16.4], [1.305, 6.612, 16.392], [0.521, 3.907, 16.419], [-2.259, 3.101, 16.42], [-5.986, 6.949, 16.447], [-4.91, 2.425, 16.452], [-8.766, 6.192, 16.485], [3.143, 4.664, 16.466], [-3.381, 7.762, 16.479], [-10.611, 8.143, 16.484], [-11.408, 5.453, 16.481], [-4.14, 5.062, 16.512], [-1.749, 7.39, 18.457], [-0.667, 2.761, 18.452], [-8.25, 10.453, 18.466], [0.114, 5.491, 18.458], [2.894, 6.276, 18.458], [-6.372, 8.558, 18.488], [-3.632, 9.337, 18.498], [-11.81, 7.012, 18.487], [-7.165, 5.836, 18.501], [-2.502, 4.742, 18.487], [-9.014, 7.817, 18.515], [-3.37, 2.015, 18.506], [-5.294, 3.933, 18.523], [-9.886, 5.077, 18.543], [-4.473, 6.624, 18.547], [2.018, 3.552, 18.532], [3.22, 4.71, 20.602], [-10.609, 8.136, 20.605], [-11.439, 5.462, 20.626], [1.319, 6.597, 20.592], [0.473, 3.928, 20.599], [-0.315, 1.247, 20.609], [-1.391, 5.859, 20.61], [-2.195, 3.17, 20.596], [-3.28, 7.772, 20.621], [-4.092, 5.069, 20.616], [-4.93, 2.384, 20.619], [-5.191, 9.665, 20.621], [-6.017, 7.0, 20.626], [-6.818, 4.308, 20.638], [-7.889, 8.925, 20.62], [-8.705, 6.236, 20.621], [2.049, 3.564, 22.704], [-11.772, 7.016, 22.723], [-8.254, 10.462, 22.723], [0.154, 5.482, 22.718], [-0.666, 2.796, 22.717], [2.862, 6.247, 22.717], [-2.554, 4.713, 22.724], [-3.366, 2.028, 22.71], [-4.451, 6.628, 22.724], [-5.261, 3.946, 22.729], [-1.748, 7.394, 22.731], [-6.35, 8.545, 22.736], [-7.166, 5.863, 22.733], [-3.645, 9.308, 22.737], [-9.06, 7.781, 22.726], [-9.875, 5.096, 22.726], [3.21, 4.695, 24.83], [-10.602, 8.15, 24.83], [-11.421, 5.463, 24.834], [1.319, 6.618, 24.828], [0.51, 3.927, 24.824], [-0.312, 1.25, 24.832], [-1.395, 5.844, 24.837], [-2.213, 3.164, 24.833], [-3.295, 7.757, 24.853], [-4.101, 5.077, 24.846], [-4.912, 2.397, 24.831], [-5.188, 9.678, 24.845], [-5.995, 6.991, 24.846], [-6.811, 4.309, 24.84], [-7.898, 8.913, 24.835], [-8.71, 6.229, 24.843], [2.061, 3.562, 26.943], [-11.768, 7.021, 26.929], [-8.248, 10.461, 26.941], [0.159, 5.47, 26.923], [-0.656, 2.806, 26.928], [2.867, 6.25, 26.938], [-2.559, 4.719, 26.965], [-3.384, 2.034, 26.96], [-4.458, 6.61, 26.966], [-5.269, 3.937, 26.955], [-1.726, 7.399, 26.948], [-6.361, 8.534, 26.949], [-7.151, 5.85, 26.946], [-3.634, 9.324, 26.957], [-9.053, 7.795, 26.948], [-9.883, 5.094, 26.948]]}, "structure_relaxed_in_r2scan": {"lattice_angstrom": [[4.336, 6.132, 0.0], [-13.008, 6.132, 0.0], [-3.318, 3.66, 45.302]], "species": ["Ru", "Ru", "Ru", "Ru", "Ru", "Ru", "Ru", "Ru", "Ru", "Ru", "Ru", "Ru", "Ru", "Ru", "Ru", "Ru", "Ru", "Ru", "Ru", "Ru", "Ru", "Ru", "Ru", "Ru", "Ru", "Ru", "Ga", "Ru", "Ru", "Ru", "Ru", "Ru", "Ga", "Ga", "Ga", "Ga", "Sb", "Sb", "Ga", "Sb", "Sb", "Sb", "Ga", "Ga", "Sb", "Sb", "Sb", "Ga", "Ga", "Ga", "Sb", "Sb", "Sb", "Ga", "Sb", "Ga", "Ga", "Sb", "Sb", "Sb", "Sb", "Ga", "Ga", "Ga", "Ga", "Sb", "Sb", "Sb", "Sb", "Ga", "Ga", "Ga", "Ga", "Sb", "Sb", "Sb", "Sb", "Ga", "Ga", "Ga", "Ga", "Sb", "Sb", "Sb", "Sb", "Ga", "Ga", "Ga", "Ga", "Sb", "Sb", "Sb", "Sb", "Ga", "Ga", "Ga", "Ga", "Sb", "Sb", "Sb", "Sb", "Ga", "Ga", "Ga", "Ga", "Ga", "Sb", "Ga", "Ga", "Sb", "Sb", "Sb", "Ga", "Ga", "Sb", "Ga", "Ga", "Sb", "Sb", "Ga", "Sb", "Ga", "Sb", "Sb", "Ga", "Sb", "Ga", "Sb", "Ga", "Sb", "Sb", "Sb", "Sb", "Ga", "Ga", "Ga", "Ga", "Ga", "Ga", "Ru", "Ru", "Ru", "Ru", "Ru", "Ru", "Ru", "Ru", "Ru", "Ru", "Ru", "Ru", "Ru", "Ru", "Ru", "Ru", "Ru", "Ru", "Ru", "Ru", "Ru", "Ru", "Ru", "Ru", "Ru", "Ru", "Ru", "Ru", "Ru", "Ru", "Ru", "Ru", "Ru", "Ru", "Ru", "Ru", "Ru", "Ru", "Ru", "Ru", "Ru", "Ru", "Ru", "Ru", "Ru", "Ru", "Ru", "Ru", "Ru", "Ru", "Ru", "Ru", "Ru", "Ru", "Ru", "Ru", "Ru", "Ru", "Ru", "Ru", "Ru", "Ru", "Ru", "Ru", "Ru", "Ru", "Ru", "Ru", "Ru", "Ru", "Ru", "Ru", "Ru", "Ru", "Ru", "Ru", "Ru", "Ru", "Ru", "Ru", "Ru", "Ru", "Ru", "Ru", "Ru", "Ru", "Ru", "Ru", "Ru", "Ru", "Ru", "Ru", "Ru", "Ru", "Ru", "Ru"], "cartesian_positions_angstrom": [[-8.398, 9.084, -16.356], [-7.567, 11.769, -16.322], [-5.361, 2.58, -16.315], [0.044, 4.094, -16.298], [-1.88, 6.012, -16.322], [-5.646, 9.89, -16.3], [2.731, 4.857, -16.292], [-9.163, 6.417, -16.297], [-3.786, 7.948, -16.301], [-6.451, 7.195, -16.301], [-11.043, 8.335, -16.284], [-2.67, 3.344, -16.285], [-4.562, 5.273, -16.286], [-7.276, 4.498, -16.275], [0.87, 6.786, -16.265], [-0.785, 1.39, -16.244], [-2.23, 7.616, -14.309], [-1.122, 2.953, -14.25], [-6.825, 8.775, -14.298], [-0.327, 5.649, -14.273], [-10.282, 5.324, -14.259], [-3.812, 2.231, -14.265], [-5.719, 4.09, -14.246], [-9.503, 7.948, -14.234], [-12.216, 7.175, -14.196], [-7.632, 6.088, -14.223], [-8.735, 10.552, -14.2], [1.504, 3.655, -14.162], [-4.937, 6.872, -14.212], [-4.096, 9.517, -14.215], [-3.025, 4.898, -14.202], [2.398, 6.401, -14.02], [-8.84, 5.063, -12.246], [-4.693, 5.157, -12.236], [-2.409, 9.042, -12.244], [0.971, 5.14, -12.213], [-1.865, 6.148, -12.145], [-2.355, 2.132, -12.088], [4.148, 6.154, -12.12], [-10.935, 8.154, -12.081], [-6.547, 7.448, -12.087], [-8.642, 10.749, -9.896], [-6.533, 9.077, -9.83], [-2.206, 9.153, -9.8], [0.134, 4.634, -9.699], [-8.74, 4.53, -9.674], [-4.401, 4.595, -9.655], [-2.135, 3.205, -9.629], [-10.79, 9.191, -9.595], [-8.661, 12.207, -7.637], [-2.18, 7.677, -7.604], [-2.123, 1.528, -7.582], [-6.55, 7.654, -7.586], [-8.696, 6.117, -7.564], [-10.835, 7.609, -7.524], [0.009, 6.192, -7.553], [-4.347, 6.179, -7.552], [-8.672, 4.599, -5.42], [-4.336, 4.599, -5.42], [-8.672, 10.731, -5.42], [0.0, 4.599, -5.42], [-6.504, 9.198, -5.42], [-6.504, 3.066, -5.42], [-10.84, 9.198, -5.42], [-2.168, 3.066, -5.42], [-6.504, 7.665, -3.252], [-2.168, 7.665, -3.252], [-10.84, 7.665, -3.252], [-2.168, 1.533, -3.252], [-8.672, 6.132, -3.252], [-4.336, 6.132, -3.252], [0.0, 0.0, -3.252], [0.0, 6.132, -3.252], [-8.672, 4.599, -1.084], [-4.336, 4.599, -1.084], [-8.672, 10.731, -1.084], [0.0, 4.599, -1.084], [-6.504, 9.198, -1.084], [-6.504, 3.066, -1.084], [-10.84, 9.198, -1.084], [-2.168, 3.066, -1.084], [-6.504, 7.665, 1.084], [-2.168, 7.665, 1.084], [-10.84, 7.665, 1.084], [-2.168, 1.533, 1.084], [-8.672, 6.132, 1.084], [-4.336, 6.132, 1.084], [-13.008, 6.132, 1.084], [0.0, 6.132, 1.084], [-8.672, 4.599, 3.252], [-4.336, 4.599, 3.252], [-8.672, 10.731, 3.252], [0.0, 4.599, 3.252], [-6.504, 9.198, 3.252], [-6.504, 3.066, 3.252], [2.168, 3.066, 3.252], [-2.168, 3.066, 3.252], [-6.504, 7.665, 5.42], [-2.168, 7.665, 5.42], [-10.84, 7.665, 5.42], [-2.168, 1.533, 5.42], [-8.672, 6.132, 5.42], [-4.336, 6.132, 5.42], [-13.008, 6.132, 5.42], [0.0, 6.132, 5.42], [-2.214, 9.228, 7.558], [0.023, 4.587, 7.572], [-6.531, 9.212, 7.582], [-2.163, 3.078, 7.582], [-8.705, 4.627, 7.606], [-4.352, 4.584, 7.588], [-8.704, 10.74, 7.618], [-10.841, 9.151, 7.63], [-0.001, 6.203, 9.654], [-2.201, 7.611, 9.646], [-8.692, 6.165, 9.774], [-4.378, 6.115, 9.75], [-6.527, 7.656, 9.734], [-2.176, 1.588, 9.769], [4.293, 6.12, 9.815], [-10.887, 7.647, 9.844], [-6.55, 9.286, 11.797], [-8.609, 4.491, 11.844], [-0.022, 4.758, 11.837], [-2.143, 9.031, 11.833], [-8.822, 10.668, 11.966], [-2.17, 3.173, 11.938], [-4.464, 4.65, 12.002], [1.937, 2.966, 12.069], [-1.981, 1.634, 14.231], [-9.175, 7.63, 14.316], [-6.156, 8.483, 14.346], [-1.92, 7.884, 14.32], [1.101, 2.496, 14.396], [0.296, 5.373, 14.415], [-8.389, 4.76, 14.463], [-5.488, 5.38, 14.457], [-8.482, 11.505, 14.463], [-2.737, 4.696, 14.542], [-0.259, 1.25, 16.296], [-1.375, 5.907, 16.294], [-7.917, 8.946, 16.327], [-6.788, 4.306, 16.4], [-5.162, 9.708, 16.429], [1.336, 6.627, 16.401], [0.544, 3.906, 16.437], [-2.226, 3.109, 16.455], [-5.977, 6.948, 16.456], [-4.916, 2.391, 16.47], [-8.731, 6.186, 16.502], [3.191, 4.665, 16.458], [-3.324, 7.75, 16.493], [-10.59, 8.147, 16.504], [-11.408, 5.447, 16.475], [-4.129, 5.07, 16.527], [-1.741, 7.386, 18.486], [-0.646, 2.785, 18.471], [-8.244, 10.454, 18.475], [0.139, 5.481, 18.462], [2.885, 6.243, 18.472], [-6.365, 8.534, 18.498], [-3.626, 9.31, 18.5], [-11.769, 6.998, 18.496], [-7.153, 5.845, 18.504], [-2.51, 4.728, 18.496], [-9.015, 7.792, 18.522], [-3.353, 2.016, 18.506], [-5.261, 3.92, 18.521], [-9.881, 5.082, 18.533], [-4.456, 6.624, 18.536], [2.056, 3.57, 18.524], [3.236, 4.714, 20.589], [-10.593, 8.147, 20.59], [-11.419, 5.465, 20.608], [1.326, 6.599, 20.582], [0.503, 3.945, 20.584], [-0.303, 1.249, 20.576], [-1.379, 5.853, 20.585], [-2.188, 3.175, 20.583], [-3.272, 7.766, 20.608], [-4.086, 5.071, 20.589], [-4.905, 2.388, 20.594], [-5.182, 9.666, 20.587], [-5.996, 7.003, 20.611], [-6.802, 4.314, 20.598], [-7.88, 8.926, 20.594], [-8.694, 6.235, 20.606], [2.056, 3.569, 22.687], [-11.766, 7.015, 22.698], [-8.246, 10.463, 22.696], [0.159, 5.483, 22.694], [-0.653, 2.805, 22.69], [2.865, 6.251, 22.703], [-2.554, 4.714, 22.7], [-3.364, 2.035, 22.705], [-4.443, 6.624, 22.697], [-5.261, 3.942, 22.708], [-1.737, 7.398, 22.701], [-6.346, 8.543, 22.721], [-7.158, 5.861, 22.701], [-3.642, 9.31, 22.712], [-9.06, 7.774, 22.708], [-9.872, 5.095, 22.702], [3.226, 4.705, 24.799], [-10.593, 8.152, 24.808], [-11.411, 5.47, 24.815], [1.328, 6.623, 24.806], [0.516, 3.935, 24.797], [-0.294, 1.263, 24.805], [-1.386, 5.854, 24.806], [-2.189, 3.173, 24.814], [-3.281, 7.76, 24.827], [-4.089, 5.083, 24.822], [-4.904, 2.4, 24.805], [-5.176, 9.684, 24.812], [-5.982, 7.001, 24.817], [-6.797, 4.318, 24.81], [-7.885, 8.92, 24.796], [-8.695, 6.235, 24.816], [2.063, 3.573, 26.924], [-11.765, 7.023, 26.921], [-8.254, 10.457, 26.908], [0.148, 5.464, 26.898], [-0.647, 2.804, 26.91], [2.879, 6.251, 26.907], [-2.549, 4.733, 26.933], [-3.376, 2.034, 26.919], [-4.454, 6.61, 26.929], [-5.259, 3.947, 26.926], [-1.73, 7.394, 26.916], [-6.354, 8.542, 26.923], [-7.148, 5.857, 26.914], [-3.626, 9.319, 26.928], [-9.05, 7.788, 26.928], [-9.875, 5.101, 26.917]]}}, {"contact_face": "(10-11)", "contact_strains_percent": [5.8, -4.5], "area_angstrom2": 53.2, "formula": "Ga24Ru52Sb21", "electron_barrier_eV": 0.4, "hole_barrier_eV": 0.14, "interface_energy_J_per_m2": 1.03, "rough_electron_barriers_at_the_semiconductors_upper_and_lower_faces_from_the_field_in_its_middle_eV": [0.62, 0.17], "depth_of_the_deepest_atom_whose_bonding_differs_from_the_bulks_angstrom": 4.4, "k_mesh": [4, 4, 1], "largest_force_eV_per_angstrom": 0.109, "relaxation_settled": true, "thickest_mixed_layer_angstrom": 0.3, "contact_atoms": 52, "contact_atoms_over_3.6_angstrom_from_the_semiconductors": 29, "structure_from_the_learned_potential": {"lattice_angstrom": [[0.0, 6.132, 0.0], [-8.672, 0.0, 0.0], [2.8, 1.764, 36.419]], "species": ["Ru", "Ru", "Ru", "Ru", "Ru", "Ru", "Ru", "Ru", "Ru", "Ru", "Ru", "Ga", "Ga", "Ru", "Ru", "Sb", "Ga", "Sb", "Sb", "Ga", "Sb", "Ga", "Ga", "Sb", "Sb", "Sb", "Ga", "Ga", "Sb", "Sb", "Ga", "Ga", "Sb", "Sb", "Ga", "Ga", "Sb", "Sb", "Ga", "Ga", "Sb", "Sb", "Ga", "Ga", "Sb", "Sb", "Ga", "Ga", "Sb", "Ga", "Sb", "Ga", "Sb", "Ga", "Ga", "Sb", "Ga", "Ru", "Ga", "Ru", "Ru", "Ru", "Ru", "Ru", "Ru", "Ru", "Ru", "Ru", "Ru", "Ru", "Ru", "Ru", "Ru", "Ru", "Ru", "Ru", "Ru", "Ru", "Ru", "Ru", "Ru", "Ru", "Ru", "Ru", "Ru", "Ru", "Ru", "Ru", "Ru", "Ru", "Ru", "Ru", "Ru", "Ru", "Ru", "Ru", "Ru"], "cartesian_positions_angstrom": [[-8.037, 0.866, -14.379], [-1.516, 2.41, -14.344], [-5.898, 5.458, -14.321], [-3.688, 3.948, -14.262], [-3.246, 0.334, -14.121], [-5.418, 1.917, -14.019], [-1.125, 4.966, -13.954], [-7.601, 3.472, -13.964], [-3.334, 2.211, -12.275], [-7.721, 5.449, -12.256], [-5.438, 3.868, -12.215], [-1.248, 0.745, -12.173], [-4.983, 0.247, -12.007], [-2.931, 4.902, -11.984], [-0.781, 3.312, -11.95], [-7.236, 1.89, -11.722], [-2.269, 2.65, -10.039], [-8.567, 4.738, -9.857], [-4.16, 4.543, -9.685], [-6.436, 3.254, -9.534], [-2.168, 1.557, -7.614], [-0.056, 6.135, -7.584], [-4.326, 0.037, -7.559], [-6.514, 1.5, -7.566], [-4.336, 4.599, -5.42], [0.0, 4.599, -5.42], [-2.168, 3.066, -5.42], [-6.504, 3.066, -5.42], [-2.168, 1.533, -3.252], [-6.504, 1.533, -3.252], [0.0, 0.0, -3.252], [-4.336, 0.0, -3.252], [0.0, 4.599, -1.084], [-4.336, 4.599, -1.084], [-6.504, 3.066, -1.084], [-2.168, 3.066, -1.084], [-6.504, 1.533, 1.084], [-2.168, 1.533, 1.084], [-4.336, 0.0, 1.084], [0.0, 0.0, 1.084], [-4.336, 4.599, 3.252], [0.0, 4.599, 3.252], [-2.168, 3.066, 3.252], [-6.504, 3.066, 3.252], [-2.168, 1.533, 5.42], [-6.504, 1.533, 5.42], [0.0, 0.0, 5.42], [-4.336, 0.0, 5.42], [-8.635, 4.542, 7.448], [-2.129, 3.061, 7.553], [-4.335, 4.538, 7.569], [-6.502, 2.984, 7.646], [-5.809, 0.018, 9.904], [-1.628, 2.621, 9.924], [-8.68, 4.817, 10.09], [-2.611, 6.026, 10.101], [-6.976, 2.66, 10.103], [-6.875, 4.73, 11.809], [-4.731, 3.27, 11.822], [-0.444, 0.275, 11.9], [-2.675, 1.804, 11.951], [-0.084, 2.779, 12.035], [-4.368, 5.859, 12.148], [-2.17, 4.35, 12.154], [-6.539, 1.268, 12.184], [-0.081, 4.724, 13.821], [-2.246, 0.122, 13.88], [-4.431, 1.639, 13.915], [-6.641, 3.184, 13.948], [-6.157, 5.722, 14.199], [-8.311, 1.161, 14.217], [-3.958, 4.23, 14.21], [-1.81, 2.682, 14.218], [-6.256, 1.511, 15.946], [-8.403, 3.06, 15.941], [-1.921, 4.581, 15.944], [-4.096, -0.009, 15.937], [-7.997, 5.607, 16.244], [-1.481, 1.008, 16.272], [-3.648, 2.542, 16.266], [-5.818, 4.068, 16.266], [-8.087, 1.377, 17.983], [-1.584, 2.915, 17.996], [-3.739, 4.45, 17.986], [-5.926, 5.98, 17.992], [-1.142, 5.465, 18.304], [-3.327, 0.864, 18.314], [-5.48, 2.401, 18.309], [-7.652, 3.932, 18.321], [-1.258, 1.236, 20.014], [-3.425, 2.768, 20.056], [-5.583, 4.313, 20.036], [-7.751, 5.834, 20.059], [-2.977, 5.316, 20.365], [-5.135, 0.722, 20.364], [-7.318, 2.263, 20.357], [-0.828, 3.804, 20.381]]}, "structure_relaxed_in_r2scan": {"lattice_angstrom": [[0.0, 6.132, 0.0], [-8.672, 0.0, 0.0], [2.781, 1.76, 36.391]], "species": ["Ru", "Ru", "Ru", "Ru", "Ru", "Ru", "Ru", "Ru", "Ru", "Ru", "Ru", "Ga", "Ga", "Ru", "Ru", "Sb", "Ga", "Sb", "Sb", "Ga", "Sb", "Ga", "Ga", "Sb", "Sb", "Sb", "Ga", "Ga", "Sb", "Sb", "Ga", "Ga", "Sb", "Sb", "Ga", "Ga", "Sb", "Sb", "Ga", "Ga", "Sb", "Sb", "Ga", "Ga", "Sb", "Sb", "Ga", "Ga", "Sb", "Ga", "Sb", "Ga", "Sb", "Ga", "Ga", "Sb", "Ga", "Ru", "Ga", "Ru", "Ru", "Ru", "Ru", "Ru", "Ru", "Ru", "Ru", "Ru", "Ru", "Ru", "Ru", "Ru", "Ru", "Ru", "Ru", "Ru", "Ru", "Ru", "Ru", "Ru", "Ru", "Ru", "Ru", "Ru", "Ru", "Ru", "Ru", "Ru", "Ru", "Ru", "Ru", "Ru", "Ru", "Ru", "Ru", "Ru", "Ru"], "cartesian_positions_angstrom": [[-8.048, 0.848, -14.362], [-1.526, 2.402, -14.342], [-5.922, 5.449, -14.306], [-3.689, 3.945, -14.219], [-3.241, 0.336, -14.107], [-5.409, 1.923, -13.993], [-1.132, 4.929, -13.944], [-7.612, 3.478, -13.953], [-3.343, 2.208, -12.264], [-7.725, 5.451, -12.261], [-5.396, 3.899, -12.184], [-1.237, 0.766, -12.221], [-4.964, 0.25, -12.009], [-2.893, 4.901, -11.996], [-0.781, 3.306, -11.939], [-7.213, 1.906, -11.749], [-2.298, 2.665, -10.026], [-8.534, 4.706, -9.849], [-4.164, 4.556, -9.665], [-6.42, 3.233, -9.495], [-2.168, 1.566, -7.618], [-0.08, 6.117, -7.593], [-4.33, 0.05, -7.557], [-6.525, 1.476, -7.554], [-4.336, 4.599, -5.42], [0.0, 4.599, -5.42], [-2.168, 3.066, -5.42], [-6.504, 3.066, -5.42], [-2.168, 1.533, -3.252], [-6.504, 1.533, -3.252], [0.0, 0.0, -3.252], [-4.336, 0.0, -3.252], [0.0, 4.599, -1.084], [-4.336, 4.599, -1.084], [-6.504, 3.066, -1.084], [-2.168, 3.066, -1.084], [-6.504, 1.533, 1.084], [-2.168, 1.533, 1.084], [-4.336, 0.0, 1.084], [0.0, 0.0, 1.084], [-4.336, 4.599, 3.252], [0.0, 4.599, 3.252], [-2.168, 3.066, 3.252], [-6.504, 3.066, 3.252], [-2.168, 1.533, 5.42], [-6.504, 1.533, 5.42], [0.0, 0.0, 5.42], [-4.336, 0.0, 5.42], [-8.637, 4.544, 7.445], [-2.11, 3.028, 7.57], [-4.308, 4.535, 7.56], [-6.5, 2.986, 7.672], [-5.846, 0.001, 9.905], [-1.595, 2.58, 9.931], [-8.698, 4.818, 10.097], [-2.63, 6.022, 10.098], [-6.991, 2.626, 10.104], [-6.898, 4.73, 11.841], [-4.738, 3.269, 11.858], [-0.434, 0.29, 11.932], [-2.65, 1.826, 11.99], [-0.071, 2.778, 12.035], [-4.365, 5.866, 12.161], [-2.158, 4.348, 12.142], [-6.517, 1.282, 12.197], [-0.115, 4.7, 13.819], [-2.273, 0.121, 13.866], [-4.449, 1.606, 13.912], [-6.646, 3.199, 13.955], [-6.133, 5.734, 14.198], [-8.27, 1.156, 14.212], [-3.946, 4.233, 14.202], [-1.775, 2.688, 14.23], [-6.26, 1.506, 15.951], [-8.42, 3.048, 15.939], [-1.925, 4.576, 15.956], [-4.087, -0.011, 15.957], [-8.002, 5.598, 16.24], [-1.501, 0.993, 16.255], [-3.666, 2.52, 16.253], [-5.819, 4.072, 16.268], [-8.11, 1.365, 17.987], [-1.598, 2.909, 17.994], [-3.756, 4.431, 17.986], [-5.941, 5.98, 17.981], [-1.129, 5.467, 18.3], [-3.33, 0.852, 18.311], [-5.479, 2.405, 18.301], [-7.661, 3.91, 18.307], [-1.277, 1.217, 20.015], [-3.419, 2.782, 20.064], [-5.589, 4.329, 20.04], [-7.764, 5.833, 20.044], [-3.008, 5.309, 20.361], [-5.156, 0.718, 20.326], [-7.326, 2.257, 20.339], [-0.847, 3.806, 20.371]]}}], "notes_on_the_results": {"notes": ["at electron barriers under 0.20 eV the Fermi level is inside r²SCAN's own conduction band, whose electrons may hold the barrier up", "at hole barriers under −0.07 eV the Fermi level is inside r²SCAN's own valence band, whose holes may hold the barrier up", "the search could add or remove atoms at the chemical potentials given, as if from a reservoir, and the interface energy includes what that gained; had the two crystals been their only source, with pure elements left over, the same cells would give 1.10 J/m², or less if those elements reacted in turn", "the calculated gap is 0.2 to 0.4 eV narrower than the measured one"]}, "run_times": ["structure search with the learned potential PET-MAD, 5 runs (97 to 235 atoms): 452 to 1,666 s each on 16 vCPUs (AMD EPYC, Intel Xeon).", "r²SCAN relaxation in our DFT code (235 atoms): 634 s on 60 vCPUs (AMD EPYC).", "r²SCAN single point in our DFT code (235 atoms): 1,131 s on 60 vCPUs (AMD EPYC).", "r²SCAN relaxation in our DFT code (97 atoms): 94 s on 16 vCPUs (AMD EPYC).", "r²SCAN single point in our DFT code (97 atoms): 232 s on 16 vCPUs (AMD EPYC)."]}